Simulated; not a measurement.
{"film": "amorphous In–Zn oxide (In:Zn = 1:3)", "defect": "one added H", "method": "Plane-wave PAW DFT in VASP 6.6.1, with the potentials In_d, Ga_d_GW, Zn, O and H, at 450 eV, in a periodic amorphous cell of about 72 metal atoms, made self-consistent at the one k-point (¼, ¼, ¼). Each run begins with a rough one in PBEsol, which in a charged cell gives a BRMIX warning, as it starts from neutral atoms. Every run is a single point at a structure that r²SCAN relaxed in our DFT code, in a cell that a learned potential had quenched. A defect's structure is a minimum from a search about one site. It needn't be the lowest there, nor its charge the stable one. The cell has one defect for about 100 O, and a uniform background cancels any charge. Its O are matched to the perfect film's by the least movement, which also names any vacant site, and a distance from the defect is from the nearest of that site and its H. r²SCAN and LAK are meta-GGAs, and HSE06 is a screened hybrid. A quadrupole coupling, as NMR sees it, is C_Q = eQV_zz/h, where V_zz is the largest principal value in size of the electric field gradient at the nucleus, with the atoms at rest and no spin. η is that tensor's asymmetry, from 0 to 1, and near 1 the sign of C_Q means little. Q is 2.85783 for ²H, −25.58 for ¹⁷O, 772 for ¹¹⁵In, 107 for ⁷¹Ga and 122 for ⁶⁷Zn, in mb (Pyykkö, Mol. Phys. 116, 1328, 2018), the last good to 8%. The cores are frozen, so their polarisation is left out. The atoms described are any H, any hydroxyl's O, the nearest metal to any H on metal and, where electrons are trapped, the nearby metal or pair of metals whose spheres gain most s electrons in r²SCAN. Beside an H, those must also match the metals that hold the electrons in our DFT code. If that leaves no O or no metal, the most changed one is added, which is that within 4 Å whose 1s level the defect moves most, up or down. In, Ga and Zn count as bonded to O within 2.65, 2.35 and 2.5 Å, and to H within 2.45, 2.2 and 2.25, and H to O within 1.3.", "film's_making": "The film is modelled by 7 cubic, periodic and stoichiometric cells of 153 atoms, with no surface and no hydrogen of their own. A learned potential cooled each from a melt, at 30 K/ps from 1,900 to 700 K, at no pressure. Most compositions were cooled more slowly, but those like this one then tend to crystallise. 3 more of this film's cells were dropped for beginning to crystallise. r²SCAN relaxed the cells to zero pressure, though a cube keeps a shear stress of about 1 GPa, and aged them: it put a vacancy (neutral, and +2) or a proton at each O, or a hydride beside each metal atom, relaxed, undid that and relaxed again, and kept any form that was over 0.04 eV lower with no O–O or metal–metal bond. A wider search can still find lower ones. A sputtered or ALD film isn't made so, and its structure may differ.", "known_errors": "Against PySCF's r²SCAN with all electrons in 11 small molecules, the gradients at In, Ga and Zn were on average 10 to 12% too small with the usual potentials, and 2 to 4% with semicore ones, which free the next s and p shells. With either they were about 4% too small at O, and 3% too large at H. In four cells of amorphous InGaZnO₄, semicore potentials raised In's by 10%, Ga's by 9% and Zn's by 4%. No value here is corrected for that. In five defects' cells with the usual potentials, a cutoff of 600 eV or four k-points moved an element's in r²SCAN by under 1% on average. No larger cell was tried, and no second code has repeated a film.", "lab_check": "Against seven measured couplings of Zn, Ga and O in crystalline oxides and hydroxides, r²SCAN's median miss was 20%, which misses our bar of 15%, LAK's 20% and HSE06's 18%. r²SCAN's were 20 to 26% too small at three Ga, 43% at the one Zn, and up to 17% too large at three O. With semicore potentials, which we tried afterwards, its median miss was 18%. We found none at In or H, or in a film.", "series": "Quadrupole couplings: added H atoms in amorphous In–Zn oxide (In:Zn = 1:3)", "cell": {"name": "cell 2, site 122", "atoms_with_no_defect": "In18 Zn54 O81", "side_Å": 12.27, "film's_density_g/cm³": 6.03}, "charge": "+1", "hydrogen_is": "a hydroxyl", "atoms_within_4_Å_of_the_defect_or_described_below,_by_their_numbers_in_this_cell,_xyz_in_Å": "H 153: 0.00 0.00 0.00; O 138: 0.34 -0.23 0.92; O 86: -0.38 0.70 -1.44; Zn 46: 1.52 1.49 0.74; Zn 58: 0.95 -2.11 0.46; Zn 59: -1.31 0.28 2.01; Zn 48: 1.46 0.17 -2.09; Zn 21: -2.39 -0.32 -0.88; O 76: -2.33 1.10 0.48; Zn 18: -1.13 2.32 -0.53; O 97: 1.56 -1.66 -1.35; O 131: 2.68 1.02 -0.74; O 143: 0.17 2.87 0.85; Zn 68: -0.11 -2.12 -2.28; O 148: -1.93 -2.05 -1.70; Zn 34: -1.10 0.72 -3.25; O 103: -2.26 -1.42 2.30; O 82: -0.42 -3.49 0.57; O 145: -0.43 1.27 3.43; O 80: 2.65 -2.28 1.40; Zn 65: 3.11 -0.49 2.15; Zn 20: -1.01 -2.85 2.33; O 94: 0.06 -0.77 -3.82; O 83: 2.84 1.63 2.19", "nuclei": [{"nucleus": "²H of atom 153", "is": "a hydroxyl's H", "neighbours_(and_how_many_O_each_metal_has)": "nearest O at 1.003 and 1.65 Å; its O has Zn at 2.03 Å (4 O), Zn at 2.04 Å (4 O), Zn at 2.09 Å (4 O)", "C_Q_MHz": {"r²SCAN": 0.184, "LAK": 0.18, "HSE06": 0.184}, "η": {"r²SCAN": 0.02, "LAK": 0.02, "HSE06": 0.02}}, {"nucleus": "¹⁷O of atom 138", "is": "a hydroxyl's O", "neighbours_(and_how_many_O_each_metal_has)": "Zn at 2.03 Å (4 O), Zn at 2.04 Å (4 O), Zn at 2.09 Å (4 O); H at 1.003 Å", "from_the_defect_Å": 1.0, "in_the_perfect_film": "Zn at 1.94 Å (4 O), Zn at 1.99 Å (4 O), Zn at 2.00 Å (4 O), Zn at 2.22 Å (5 O)", "moved_from_there_Å": 0.66, "in_the_perfect_film_in_r²SCAN": {"C_Q_MHz": 3.01, "η": 0.37}, "C_Q_MHz": {"r²SCAN": -3.8, "LAK": -4.22, "HSE06": -3.81}, "η": {"r²SCAN": 0.42, "LAK": 0.38, "HSE06": 0.41}}, {"nucleus": "⁶⁷Zn of atom 65", "is": "the most changed metal within 4 Å", "neighbours": "O at 1.94, 1.94, 2.00 and 2.14 Å; nearest metal Zn at 2.90 Å", "from_the_defect_Å": 3.81, "in_the_perfect_film": "O at 1.97, 1.99, 2.05, 2.21 and 2.22 Å; nearest metal Zn at 2.68 Å", "moved_from_there_Å": 0.29, "in_the_perfect_film_in_r²SCAN": {"C_Q_MHz": 20.9, "η": 0.64}, "C_Q_MHz": {"r²SCAN": 38.5, "LAK": 39.2, "HSE06": 38.5}, "η": {"r²SCAN": 0.44, "LAK": 0.44, "HSE06": 0.46}}], "other_atoms_within_4_Å": {"columns": "the atom (and its neighbours), its distance from the defect in Å, C_Q in MHz in the perfect film in r²SCAN, the same here in r²SCAN, LAK and HSE06, and η here in r²SCAN", "rows": ["O 86 (Zn4) 1.65 -1.76 1.58 1.48 1.64 0.73", "Zn 46 (4 O) 2.25 -11.7 18.4 18.8 19.0 0.94", "Zn 58 (4 O) 2.36 14.9 12.1 12.4 12.6 0.85", "Zn 59 (4 O) 2.42 -12.5 15.1 15.6 15.6 0.95", "Zn 48 (5 O) 2.56 10.2 9.7 9.9 9.8 0.94", "Zn 21 (5 O) 2.57 28.7 -26.4 -26.9 -27.5 0.84", "O 76 (Zn4) 2.62 1.77 1.75 1.77 1.72 0.55", "Zn 18 (4 O) 2.63 12.1 10.7 10.9 10.9 0.67", "O 97 (Zn4) 2.65 3.53 3.89 3.79 3.97 0.48", "O 131 (InZn3) 2.97 3.43 3.41 3.22 3.57 0.70", "O 143 (InZn3) 3.00 -1.27 1.32 1.25 1.41 0.78", "Zn 68 (4 O) 3.12 -19.2 -19.5 -19.8 -20.4 0.71", "O 148 (Zn4) 3.29 -1.23 -1.31 -1.22 -1.38 0.81", "Zn 34 (4 O) 3.50 -19.9 -19.5 -19.7 -20.2 0.86", "O 103 (Zn4) 3.52 1.49 -1.51 -1.39 -1.58 0.91", "O 82 (InZn3) 3.56 -2.16 -2.29 -2.14 -2.36 0.78", "O 145 (In3Zn) 3.69 1.55 -1.87 -1.81 -1.86 0.79", "O 80 (InZn2, was InZn4) 3.76 -3.01 3.21 3.04 3.36 0.71", "Zn 20 (4 O) 3.82 18.4 17.7 18.0 18.1 0.90", "O 94 (InZn4) 3.90 -1.90 -2.01 -1.88 -2.18 0.43", "O 83 (InZn3) 3.94 3.39 -2.86 -2.80 -2.87 0.89"]}, "run_times": ["r²SCAN ground state, with core levels and field gradients, in VASP, 2 runs (153 to 154 atoms): 330 to 414 s each on 16 vCPUs (AMD EPYC, Intel Xeon).", "LAK ground state, with core levels and field gradients, in VASP (154 atoms): 425 s on 16 vCPUs (AMD EPYC).", "HSE06 ground state, with core levels and field gradients, in VASP (154 atoms): 2,200 s on 16 vCPUs (Intel Xeon)."]}